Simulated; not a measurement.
{"formula": "Pt2As", "space_group": "C2/m", "property": "Bader charges", "method": {"name": "r²SCAN, with Bader's analysis of the density", "program": "our DFT code", "known_error": "In our tests on over 100 crystals, our DFT code's and VASP's mean charges of an element differed by 0.01 e in the median, and by about 0.3 e at most, in perchlorates, where our DFT code's match a calculation with all the electrons."}, "notes": ["A Bader charge is not an oxidation state: in a salt it's usually smaller, and in an alloy it also counts how the atoms share the space.", "Our own script averages the atoms' charges, and gives any maximum of the density on a bond between two like atoms of a non-metal or metalloid to those atoms.", "Electrons between the atoms, as in an electride, count as an atom's unless the density has a maximum there.", "The values leave out spin–orbit coupling."], "structure": {"cell": {"a": 9.632, "b": 3.864, "c": 6.851, "beta": 125.87}, "sites": [["Pt", "4i", 0.0926, 0, 0.2645], ["Pt", "4i", 0.2093, 0, 0.7343], ["As", "4i", 0.4122, 0, 0.1721]], "relaxed_in": "r²SCAN", "starting_structure": "a calculated one from the Alexandria database"}, "values": {"mean_charges_e": {"Pt": -0.24, "As": 0.48}, "mean_basin_volumes_Å3": {"Pt": 18.5, "As": 14.7}}, "ground_state": {"method": "r²SCAN", "program": "our DFT code", "energy_above_hull_meV_per_atom": 78, "magnetic_order": "none"}, "notes_on_the_results": {"notes": ["The remaining notes are on the crystal's structure and ground state.", "Another structure of this formula, one from Alexandria in space group P6_3/mmc, lies 49 meV per atom below the crystal."]}, "run_times": {"this_property": ["Our DFT code, r²SCAN single point with Bader charges (6 atoms, 864 k-points): 39 s on 4 vCPUs (Intel Xeon)."]}}